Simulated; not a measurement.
{"formula": "Mg2InGa5", "space_group": "Pbam", "property": "orbital make-up of the electronic states", "method": {"name": "r²SCAN, with Löwdin's projections of the states", "program": "our DFT code", "known_error": "In our tests on 61 crystals, our DFT code and VASP agreed within 0.05 eV on a centre and 1 point on a share nine times in ten, but another choice of orbitals often changes a share by 10 to 60% of itself, and typically moves a centre by 0.1 eV, or by 0.3 for an early metal's d and 0.7 for a metal's p."}, "notes": ["Our DFT code projects the states on free atoms' orbitals, made orthogonal by Löwdin's method, and our own script averages over energy, so counts and shares are approximate.", "A shell's centre is the mean energy of the middle 80% of its filled states, over all its element's atoms, and its marks are the means around their 10% and 90% points. Its count includes its share of the bonds, so a formally empty shell has one too.", "Energies are from the Fermi level, and states are counted down to −17 eV. A shell may have gaps between its marks, so its centre is a mean and needn't be a level. Weight in a distant band can pull a mark far out, and the centre too.", "Densities of states are of both spins, and are converged to about 5%, except beside narrow peaks and in dips. Those at the Fermi level are averaged over about 0.1 eV, so beside a steep edge they take in its tail.", "The rest of the states lies in shells that aren't named, such as most elements' outer s, or in no orbital, as between the atoms. Most metals' empty p shells aren't projected on, so their neighbours' counts and shares take in part of that weight.", "These states are calculated without spin–orbit coupling, which would split In 5p."], "values": {"filled_shells": {"In 5s": {"electrons_per_atom": 1.2, "centre_eV": -5.36, "lower_mark_eV": -9.6, "upper_mark_eV": -1.1}, "In 5p": {"electrons_per_atom": 2.1, "centre_eV": -4.08, "lower_mark_eV": -8.8, "upper_mark_eV": -0.8}, "Ga 4s": {"electrons_per_atom": 1.3, "centre_eV": -5.6, "lower_mark_eV": -9.7, "upper_mark_eV": -1.2}, "Ga 4p": {"electrons_per_atom": 2.2, "centre_eV": -3.8, "lower_mark_eV": -8.4, "upper_mark_eV": -0.7}}, "states_at_the_fermi_level_per_eV_per_atom": 0.32, "mean_states_per_eV_per_atom_in_ranges_from_the_fermi_level": {"−1.5 to 0 eV": 0.34, "−0.3 to 0 eV": 0.3, "0 to 0.3 eV": 0.34, "0 to 1.5 eV": 0.38}, "shares_at_the_fermi_level_percent": {"Ga 4p": 54, "Ga 4s": 21, "In 5p": 10, "In 5s": 4, "the rest": 12}, "states_at_the_fermi_level_per_eV_per_atom_of_its_element": {"In 5s": 0.098, "In 5p": 0.26, "Ga 4s": 0.11, "Ga 4p": 0.28}}, "structure": {"cell": {"a": 6.011, "b": 11.816, "c": 4.267}, "sites": [["Mg", "4g", 0.2359, 0.3702, 0], ["In", "2b", 0, 0, 0.5], ["Ga", "2d", 0, 0.5, 0.5], ["Ga", "4g", 0.2504, 0.6273, 0], ["Ga", "4h", 0.015, 0.7453, 0.5]], "relaxed_in": "r²SCAN", "starting_structure": "a calculated one from the Alexandria database"}, "ground_state": {"method": "r²SCAN", "program": "our DFT code", "energy_above_hull_meV_per_atom": 92, "magnetic_order": "none"}, "notes_on_the_results": {"notes": ["Within 1.5 eV of the Fermi level the density of states, per eV and atom and averaged over about 0.1 eV, is highest (0.42) at +0.80 eV. Within 1.5 eV of the Fermi level it is lowest (0.30) at −0.15 eV."]}, "run_times": {"this_property": ["Our DFT code, r²SCAN single point with density of states (16 atoms, 144 k-points, 990-point k-mesh for the density of states): 38 s on 16 vCPUs (AMD EPYC)."]}}